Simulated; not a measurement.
{"formula": "SbOF", "space_group": "Pbca", "property": "band gap under pressure", "method": {"name": "r²SCAN+rVV10, from cells of slightly less and more volume with the shape and atoms relaxed, at 0 K", "program": "dft", "known_error": "In our tests of r²SCAN on nine mostly stiff crystals without moments, the gap's dE/d ln V was on average 1.0 eV from the measured one and its dE/dP 7 meV per GPa, though a soft crystal's error per GPa can be many times that."}, "notes": ["Its molecules, chains or layers are only weakly bound to one another, so the modulus, and any slope per GPa, is rough.", "The slopes leave out spin–orbit coupling, which can change them.", "The remaining notes are on the crystal's structure and ground state.", "The gap in r²SCAN+rVV10 is typically 20 to 30% too narrow, by our tests."], "values": {"gap_slope_with_pressure_meV_per_GPa": -91.2, "gap_slope_with_log_volume_eV": 2.5, "least_direct_gap_slope_with_log_volume_eV": 2.5, "hydrostatic_bulk_modulus_GPa": 27.4}, "structure": {"cell": {"a": 5.447, "b": 12.181, "c": 11.657}, "sites": [["Sb", "8c", 0.1826, 0.2104, 0.1452], ["Sb", "8c", 0.2215, 0.5079, 0.3871], ["O", "8c", 0.0702, 0.0858, 0.0463], ["O", "8c", 0.1276, 0.6247, 0.2631], ["F", "8c", -0.0037, 0.6911, 0.0535], ["F", "8c", -0.0009, 0.091, 0.8031]], "relaxed_in": "r²SCAN+rVV10", "starting_structure": "a calculated one from the Materials Project"}, "ground_state": {"method": "r²SCAN+rVV10", "program": "dft", "energy_above_hull_meV_per_atom": 0, "band_gap_eV": 3.63, "band_gap_with_spin_orbit_eV": 3.6, "magnetic_order": "none"}, "notes_on_the_results": {"notes": ["With 2% less and more volume (steps of 0.02 in ln V), and the shape and atoms relaxed, the pressure changes by +0.59 and −0.51 GPa, which is a bulk modulus of 27.4 GPa. Each 1% of volume changes a by 0.47%, b by 0.49% and c by 0.04%.", "The r²SCAN+rVV10 gap changes by −49 meV when squeezed and by +51 meV when stretched, so dE/d ln V is 2.50 eV and dE/dP is −91.2 meV per GPa.", "The gap stays direct, so the least direct gap has nearly the same slope."]}, "run_times": {"this_property": ["r²SCAN+rVV10 relaxation in a fixed cell, 6 runs (48 atoms, 60 k-points): from 26 s (2 steps) to 3.2 min (7 steps) on 16 vCPUs, summing to 6.4 min.", "r²SCAN+rVV10 single point with band energies, 3 runs (48 atoms, 12 k-points, bands at 15 k-points): 18 to 28 s each on 16 vCPUs (Intel Xeon), summing to 66 s.", "Together these used 2.0 vCPU-hours."]}}